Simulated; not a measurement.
{"formula": "GdCoAl4Si2", "space_group": "P4/mmm", "property": "plasma frequency and Fermi velocity", "method": {"name": "r²SCAN", "program": "The DFT code and BoltzTraP2 26.3.1", "known_error": "In our tests on 28 metals, its plasma frequencies missed the measured ones by 13% in the median and were mostly too high, most of all in the magnets Fe and FeSn, at 1.7 and 2.6 times the measured."}, "notes": ["BoltzTraP2 interpolated the bands from 2256 irreducible k-points. The sums over the Fermi surface are at 300 K, without spin–orbit coupling. The plasma frequency is Drude's, unscreened. All electrons are taken to have one mean free path λ, which isn't calculated. Correlations that make electrons heavier are left out.", "These are the figures of the magnetic order that is given, and can change much with that order.", "The remaining notes are on the crystal's structure and ground state.", "r²SCAN puts the magnetic metals Cr, Fe and Co too low in energy beside many of their compounds, so one that has been made can seem unstable, most of all where that element is among its competing phases.", "r²SCAN can choose the wrong magnetic order in a metal."], "values": {"plasma_frequency_eV": 3.28, "rms_fermi_velocity_1e5_m_per_s": 5.86, "resistivity_times_mean_free_path_1e-16_ohm_m2": 28.5, "lowest_plasma_frequency_eV": 2.97, "highest_plasma_frequency_eV": 3.43, "resistivity_times_mean_free_path_along_best_axis_1e-16_ohm_m2": 26.9, "resistivity_times_mean_free_path_along_worst_axis_1e-16_ohm_m2": 32.3}, "structure": {"cell": {"a": 4.069, "c": 8.08}, "sites": [["Gd", "1a", 0, 0, 0], ["Co", "1b", 0, 0, 0.5], ["Al", "4i", 0, 0.5, 0.3401], ["Si", "2h", 0.5, 0.5, 0.1422]], "relaxed_in": "r²SCAN", "starting_structure": "a guess, made by putting other elements into another crystal's structure, and relaxing or resizing it with learned potentials"}, "ground_state": {"method": "r²SCAN", "program": "dft", "energy_above_hull_meV_per_atom": 14, "magnetic_order": "antiferromagnetic"}, "notes_on_the_results": {"notes": ["The plasma frequency is 3.43 eV in the ab plane and 2.97 along c, with a root mean square of 3.28. On their own k-mesh, these sums have 0.20 states per eV and atom at the Fermi level.", "The resistivity times λ is 26.9 × 10⁻¹⁶ Ω m² in the ab plane and 32.3 along c, with a harmonic mean of 28.5."]}, "run_times": {"this_property": ["r²SCAN single point with band energies, 13 runs (16 atoms, 400 k-points, spin-polarised): from 29 s (bands at 564 k-points) to 2.5 min (bands at 443 k-points) on 16 vCPUs, summing to 15 min.", "BoltzTraP2, band interpolation and Boltzmann transport, 5 runs (16 atoms, 16 bands): from 6 s (56 irreducible k-points) to 46 s (2,256 irreducible k-points) on 4 vCPUs (AMD EPYC), summing to 84 s.", "Together these used 4.1 vCPU-hours."]}}